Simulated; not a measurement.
{"material": "amorphous Hf₀.₇Al₀.₃O₁.₃₅N₀.₃₄ on InP", "family": "amorphous insulators on silicon, germanium and other cubic channels", "design": {"channel": "InP", "host": "Hf", "guest": "Al", "share": 0.3, "nitrogen": 0.2}, "what": "one periodic stack of amorphous Hf₀.₇Al₀.₃O₁.₃₅N₀.₃₄ and InP(001), with two interfaces", "formula": "Al17Hf39In48N21O84P40", "method": "A stack is periodic, with two abrupt interfaces on InP(001), and has no native oxide, interlayer, hydrogen or fixed charge. Both of the channel's faces end in In. The insulator has just enough extra anions to take the electrons of the faces' cut bonds. The insulator was melted and quenched between the faces by the learned potential PET-MAD, with every mass set to 25 u, under restraints that keep the channel whole, its back bonds free of anions, the anions apart and the film unpolarised. Then r²SCAN relaxed it for up to about eight steps at one k-point, with the channel's inner planes held, and lined up the two sides by the potentials at their atoms. The insulator's edges are medians over 6 cells of the glass alone, which PET-MAD quenched and r²SCAN relaxed. They are from PBE0 with 1/ε∞ of exact exchange, in one snapshot of PET-MAD's zero-point and 300 K vibrations. The channel's edges are HSE06's at r²SCAN's lattice, with the valence edge raised as spin–orbit coupling raises r²SCAN's. The code is our DFT code, but for the channel's lattice and spin–orbit shift and the glass's ε∞, which are VASP's.", "check_against_measurements": {"summary": "This method failed its check, against internal photoemission from one group on 12 channels and photoemission from seven groups on silicon. Between channels, a change in the insulator's conduction edge over the channel's valence edge was 0.68 eV off (root mean square), where 0.5 was allowed and predicting no change gives 0.70. A change of insulator was 0.69 eV off for electrons, against 0.64, and 0.87 for holes, against 0.92. Without silica, both were about twice as far off as predicting no change. Against internal photoemission, the conduction edges of insulators other than silica lay 0.5 eV too low on silicon, on average, and 0.5 eV too high on germanium. Barriers for holes were 0.7 eV too high on average, and Al₂O₃'s and HfO₂'s on silicon 0.9 to 2.3 eV too high. Nine of the alloy channels weren't compared, SiGe among them. The channel's gap, which the barrier for electrons subtracts, is unchecked, as are the density, the permittivity and the bonds.", "properties": {}}, "caveats": ["The potential feels no long-range field, and it sets where the ions near the interface end up, and so the interface's dipole. Melting eight pairs again in r²SCAN moved their mean barriers by up to 0.7 eV, and the standard errors leave that out.", "A stack has a gap if r²SCAN gives it over 0.3 eV at its one k-point. The others are averaged in, and the mean is unsound if they are the majority.", "By our own rule, a cell is partly crystallised if its cations' strongest Bragg peak is over half a perfect crystal's. Glassy ones have 0.15 to 0.4 of it, and some lie between.", "The hybrid's gaps of these glasses can miss those of real films by about 2 eV either way. Silica's is 9.9 eV against a measured 8.9 (Afanas'ev and Stesmans, 2000)."], "this_stack": {"electron_barrier_ev": 1.558, "hole_barrier_ev": 2.012, "r2scan_gap_at_one_k_point_ev": 0.119}, "mean_of_all_stacks": {"electron_barrier_ev": 2.353, "hole_barrier_ev": 1.218, "percent_with_a_gap": 90.0}, "partly_crystallised": false, "strongest_bragg_peak_of_the_cations": 0.212, "mean_atom_of_the_channel_faces": {"bonds_to_insulator_anions": 2.25, "bonds_to_insulator_cations": 0.25, "bonds_along_the_face": 0.0, "share_with_under_four_bonds": 0.0}, "largest_force_left_ev_angstrom": 0.085, "quench_ps": 13.8, "structure_from_learned_potential": {"lattice_angstrom": [[11.81, 0.0, 0.0], [0.0, 11.81, 0.0], [0.0, 0.0, 32.111]], "sites_fractional": [["In", 0.0163, 0.9939, 0.4563], ["In", 0.2284, 0.2636, 0.4418], ["In", 0.009, 0.5436, 0.4516], ["In", 0.2878, 0.7424, 0.4616], ["In", 0.5182, 0.0651, 0.4576], ["In", 0.7438, 0.2529, 0.4587], ["In", 0.5432, 0.5149, 0.4667], ["In", 0.7491, 0.7802, 0.4721], ["P", 0.1042, 0.395, 0.4047], ["P", 0.3768, 0.1452, 0.4072], ["P", 0.1488, 0.8674, 0.4161], ["P", 0.4051, 0.6176, 0.4149], ["P", 0.6357, 0.3854, 0.4122], ["P", 0.8788, 0.1257, 0.417], ["P", 0.6188, 0.8917, 0.4204], ["P", 0.8618, 0.6538, 0.4161], ["In", 0.993, 0.2455, 0.366], ["In", 0.2544, 0.0017, 0.3671], ["In", 0.0075, 0.7574, 0.3683], ["In", 0.2604, 0.5103, 0.368], ["In", 0.5111, 0.2644, 0.3647], ["In", 0.7503, 0.0015, 0.3698], ["In", 0.5099, 0.7583, 0.3691], ["In", 0.7584, 0.5099, 0.3672], ["P", 0.125, 0.125, 0.3218], ["P", 0.375, 0.375, 0.3218], ["P", 0.125, 0.625, 0.3218], ["P", 0.375, 0.875, 0.3218], ["P", 0.625, 0.125, 0.3218], ["P", 0.875, 0.375, 0.3218], ["P", 0.625, 0.625, 0.3218], ["P", 0.875, 0.875, 0.3218], ["In", 0.0, 0.0, 0.2758], ["In", 0.25, 0.25, 0.2758], ["In", 0.0, 0.5, 0.2758], ["In", 0.25, 0.75, 0.2758], ["In", 0.5, 0.0, 0.2758], ["In", 0.75, 0.25, 0.2758], ["In", 0.5, 0.5, 0.2758], ["In", 0.75, 0.75, 0.2758], ["P", 0.125, 0.375, 0.2299], ["P", 0.375, 0.125, 0.2299], ["P", 0.125, 0.875, 0.2299], ["P", 0.375, 0.625, 0.2299], ["P", 0.625, 0.375, 0.2299], ["P", 0.875, 0.125, 0.2299], ["P", 0.625, 0.875, 0.2299], ["P", 0.875, 0.625, 0.2299], ["In", 0.0, 0.25, 0.1839], ["In", 0.25, 0.0, 0.1839], ["In", 0.0, 0.75, 0.1839], ["In", 0.25, 0.5, 0.1839], ["In", 0.5, 0.25, 0.1839], ["In", 0.75, 0.0, 0.1839], ["In", 0.5, 0.75, 0.1839], ["In", 0.75, 0.5, 0.1839], ["P", 0.125, 0.125, 0.1379], ["P", 0.375, 0.375, 0.1379], ["P", 0.125, 0.625, 0.1379], ["P", 0.375, 0.875, 0.1379], ["P", 0.625, 0.125, 0.1379], ["P", 0.875, 0.375, 0.1379], ["P", 0.625, 0.625, 0.1379], ["P", 0.875, 0.875, 0.1379], ["In", 0.0035, 0.9979, 0.0952], ["In", 0.2501, 0.2547, 0.0899], ["In", 0.9991, 0.499, 0.0896], ["In", 0.2589, 0.7412, 0.0934], ["In", 0.5055, 0.9935, 0.0909], ["In", 0.7494, 0.2501, 0.0944], ["In", 0.4998, 0.4952, 0.0901], ["In", 0.7562, 0.7404, 0.09], ["P", 0.1242, 0.3778, 0.0404], ["P", 0.3839, 0.1261, 0.0429], ["P", 0.132, 0.8747, 0.0523], ["P", 0.3596, 0.6047, 0.0438], ["P", 0.6321, 0.366, 0.0432], ["P", 0.8723, 0.1176, 0.0527], ["P", 0.6317, 0.8615, 0.0412], ["P", 0.8722, 0.6151, 0.0371], ["In", 0.9799, 0.2479, 0.0059], ["In", 0.2596, 0.9882, 0.0053], ["In", 0.0156, 0.7528, 0.0049], ["In", 0.1945, 0.5303, 0.9851], ["In", 0.5524, 0.2024, 0.0009], ["In", 0.7857, 0.9764, 0.0028], ["In", 0.4818, 0.7403, 0.0042], ["In", 0.7483, 0.4717, 0.987], ["O", 0.1597, 0.828, 0.809], ["O", 0.6012, 0.4003, 0.8221], ["O", 0.3378, 0.05, 0.4968], ["Hf", 0.6729, 0.9839, 0.579], ["O", 0.1013, 0.1461, 0.7269], ["O", 0.803, 0.0417, 0.7466], ["O", 0.4845, 0.3781, 0.5095], ["Hf", 0.3565, 0.3619, 0.5494], ["O", 0.4522, 0.7938, 0.8171], ["Hf", 0.0231, 0.9855, 0.9338], ["O", 0.9762, 0.5983, 0.6326], ["O", 0.1997, 0.3919, 0.7529], ["O", 0.8954, 0.6665, 0.8931], ["Hf", 0.1077, 0.5167, 0.661], ["Hf", 0.8415, 0.8659, 0.7613], ["Hf", 0.4607, 0.5188, 0.9227], ["O", 0.5772, 0.1772, 0.7973], ["O", 0.0412, 0.8281, 0.8881], ["Hf", 0.3361, 0.666, 0.8257], ["O", 0.5857, 0.8332, 0.6066], ["O", 0.02, 0.124, 0.9636], ["Al", 0.4531, 0.4313, 0.8318], ["O", 0.4418, 0.5033, 0.7035], ["Hf", 0.33, 0.1533, 0.6162], ["Hf", 0.2983, 0.5408, 0.7384], ["Hf", 0.0227, 0.6189, 0.5701], ["O", 0.8801, 0.3574, 0.9691], ["Hf", 0.7857, 0.1077, 0.6838], ["Hf", 0.5032, 0.9372, 0.8561], ["O", 0.2176, 0.4367, 0.8487], ["N", 0.3002, 0.7757, 0.6218], ["O", 0.6045, 0.5098, 0.9526], ["N", 0.8701, 0.8575, 0.8288], ["O", 0.313, 0.4542, 0.9436], ["Hf", 0.2199, 0.2619, 0.7082], ["O", 0.169, 0.6304, 0.7018], ["O", 0.3893, 0.4756, 0.609], ["Hf", 0.4401, 0.0514, 0.698], ["Hf", 0.4317, 0.9116, 0.6186], ["Hf", 0.1532, 0.8581, 0.5795], ["O", 0.958, 0.7173, 0.7607], ["O", 0.7337, 0.9679, 0.6405], ["Al", 0.3811, 0.9414, 0.529], ["Hf", 0.6069, 0.2785, 0.5413], ["O", 0.828, 0.4444, 0.8944], ["O", 0.6015, 0.6886, 0.7202], ["Hf", 0.0838, 0.6472, 0.9033], ["O", 0.0766, 0.922, 0.6296], ["Hf", 0.5519, 0.7573, 0.5399], ["Hf", 0.1037, 0.4184, 0.8059], ["O", 0.2434, 0.2224, 0.5657], ["O", 0.7863, 0.8313, 0.7041], ["N", 0.9042, 0.095, 0.827], ["Hf", 0.6344, 0.0525, 0.7616], ["O", 0.6182, 0.9682, 0.8989], ["Hf", 0.1933, 0.1005, 0.5242], ["O", 0.1823, 0.1766, 0.653], ["O", 0.75, 0.2522, 0.6557], ["N", 0.4806, 0.8658, 0.6859], ["Hf", 0.6159, 0.5283, 0.6966], ["O", 0.1796, 0.597, 0.4618], ["O", 0.3899, 0.2563, 0.6653], ["Hf", 0.8987, 0.8895, 0.6277], ["Hf", 0.2945, 0.8135, 0.6851], ["N", 0.6621, 0.875, 0.7763], ["O", 0.5577, 0.4043, 0.6508], ["O", 0.7981, 0.7462, 0.6306], ["Hf", 0.3911, 0.1548, 0.7976], ["O", 0.4658, 0.9895, 0.7598], ["Hf", 0.1337, 0.7487, 0.7575], ["Al", 0.5444, 0.5218, 0.6069], ["Al", 0.1927, 0.4978, 0.5022], ["O", 0.2948, 0.9861, 0.5756], ["N", 0.333, 0.7298, 0.7439], ["O", 0.1197, 0.1472, 0.4726], ["O", 0.7894, 0.563, 0.8113], ["O", 0.4422, 0.5714, 0.8619], ["O", 0.0469, 0.5149, 0.5184], ["O", 0.0511, 0.2538, 0.8027], ["O", 0.7851, 0.5077, 0.6676], ["N", 0.2764, 0.21, 0.9059], ["O", 0.8405, 0.5668, 0.5703], ["Hf", 0.8671, 0.39, 0.7053], ["O", 0.7875, 0.305, 0.8044], ["Al", 0.942, 0.8994, 0.5379], ["O", 0.261, 0.069, 0.8197], ["O", 0.6883, 0.0994, 0.9715], ["O", 0.6954, 0.1658, 0.8744], ["O", 0.1851, 0.5987, 0.787], ["O", 0.6339, 0.4497, 0.5731], ["O", 0.9946, 0.5462, 0.8314], ["Al", 0.4247, 0.2307, 0.8968], ["N", 0.2944, 0.987, 0.6662], ["O", 0.0146, 0.3861, 0.6756], ["O", 0.4485, 0.1026, 0.8605], ["Al", 0.4009, 0.4091, 0.6604], ["N", 0.0811, 0.0526, 0.8751], ["O", 0.2539, 0.424, 0.6781], ["O", 0.6135, 0.6219, 0.6426], ["N", 0.1476, 0.7077, 0.9589], ["N", 0.0748, 0.4909, 0.9307], ["O", 0.7105, 0.4453, 0.7388], ["O", 0.852, 0.9725, 0.5743], ["O", 0.4241, 0.6836, 0.9412], ["Hf", 0.4976, 0.8067, 0.7516], ["O", 0.165, 0.5394, 0.6029], ["Al", 0.892, 0.8103, 0.8823], ["O", 0.3818, 0.3085, 0.8121], ["O", 0.9955, 0.9631, 0.7665], ["Hf", 0.9558, 0.138, 0.7673], ["Al", 0.7233, 0.4347, 0.7933], ["Hf", 0.6541, 0.7901, 0.6661], ["Al", 0.921, 0.5877, 0.784], ["Hf", 0.5825, 0.2225, 0.6384], ["O", 0.6899, 0.86, 0.5315], ["O", 0.8975, 0.8789, 0.4866], ["Hf", 0.2533, 0.0547, 0.8823], ["N", 0.645, 0.9414, 0.8153], ["O", 0.8543, 0.9446, 0.9057], ["N", 0.9823, 0.7876, 0.5755], ["N", 0.0864, 0.9675, 0.5318], ["O", 0.4641, 0.3699, 0.8853], ["Hf", 0.2928, 0.7944, 0.9325], ["O", 0.9288, 0.8898, 0.9775], ["O", 0.1768, 0.7039, 0.5518], ["Hf", 0.0351, 0.9332, 0.8296], ["O", 0.506, 0.9566, 0.5563], ["N", 0.4641, 0.2596, 0.5842], ["N", 0.395, 0.7959, 0.512], ["O", 0.31, 0.5274, 0.5334], ["Al", 0.667, 0.2589, 0.8314], ["O", 0.3547, 0.9017, 0.887], ["O", 0.5171, 0.1882, 0.9364], ["O", 0.3406, 0.1669, 0.7355], ["O", 0.2405, 0.3542, 0.498], ["O", 0.3979, 0.5312, 0.7898], ["Al", 0.7294, 0.5124, 0.5372], ["O", 0.95, 0.4703, 0.7528], ["O", 0.8758, 0.2271, 0.7215], ["Al", 0.8601, 0.5496, 0.8615], ["O", 0.9378, 0.0255, 0.6706], ["Al", 0.8255, 0.599, 0.6259], ["O", 0.1959, 0.9575, 0.9417], ["Al", 0.6338, 0.1063, 0.9209], ["Hf", 0.1892, 0.3628, 0.9028], ["Hf", 0.3099, 0.6306, 0.584], ["O", 0.4851, 0.6386, 0.5766], ["Al", 0.9465, 0.3938, 0.9209], ["O", 0.1436, 0.8671, 0.7105], ["Al", 0.0118, 0.185, 0.8542], ["N", 0.0321, 0.3031, 0.8875], ["N", 0.6084, 0.1169, 0.7005], ["Hf", 0.7774, 0.0061, 0.8541], ["N", 0.4848, 0.0693, 0.6321], ["O", 0.3695, 0.8651, 0.9822], ["Hf", 0.1175, 0.0238, 0.68], ["N", 0.6494, 0.6293, 0.5053], ["N", 0.6227, 0.1617, 0.4946], ["O", 0.6673, 0.158, 0.5851], ["O", 0.7411, 0.3764, 0.5108], ["O", 0.2389, 0.6844, 0.8789]]}, "structure_after_r2scan": {"lattice_angstrom": [[11.81, 0.0, 0.0], [0.0, 11.81, 0.0], [0.0, 0.0, 32.111]], "sites_fractional": [["In", 0.0087, 0.9831, 0.4576], ["In", 0.2175, 0.2575, 0.4439], ["In", 0.0002, 0.5356, 0.4538], ["In", 0.2817, 0.7311, 0.4639], ["In", 0.5077, 0.0548, 0.4574], ["In", 0.7387, 0.2448, 0.4592], ["In", 0.5371, 0.5053, 0.4679], ["In", 0.7408, 0.7717, 0.4743], ["P", 0.0987, 0.3916, 0.4056], ["P", 0.3695, 0.1443, 0.4084], ["P", 0.1468, 0.862, 0.4176], ["P", 0.4, 0.6112, 0.416], ["P", 0.6339, 0.3814, 0.4129], ["P", 0.8762, 0.119, 0.4178], ["P", 0.6134, 0.8851, 0.4218], ["P", 0.8574, 0.651, 0.4175], ["In", 0.9892, 0.2411, 0.3663], ["In", 0.2509, 0.9984, 0.3678], ["In", 0.0048, 0.7538, 0.3692], ["In", 0.2564, 0.5058, 0.3684], ["In", 0.5076, 0.2611, 0.3656], ["In", 0.7458, 0.9965, 0.3704], ["In", 0.5054, 0.7538, 0.3698], ["In", 0.7566, 0.5079, 0.3678], ["P", 0.125, 0.125, 0.3218], ["P", 0.375, 0.375, 0.3218], ["P", 0.125, 0.625, 0.3218], ["P", 0.375, 0.875, 0.3218], ["P", 0.625, 0.125, 0.3218], ["P", 0.875, 0.375, 0.3218], ["P", 0.625, 0.625, 0.3218], ["P", 0.875, 0.875, 0.3218], ["In", 0.0, 0.0, 0.2758], ["In", 0.25, 0.25, 0.2758], ["In", 0.0, 0.5, 0.2758], ["In", 0.25, 0.75, 0.2758], ["In", 0.5, 0.0, 0.2758], ["In", 0.75, 0.25, 0.2758], ["In", 0.5, 0.5, 0.2758], ["In", 0.75, 0.75, 0.2758], ["P", 0.125, 0.375, 0.2299], ["P", 0.375, 0.125, 0.2299], ["P", 0.125, 0.875, 0.2299], ["P", 0.375, 0.625, 0.2299], ["P", 0.625, 0.375, 0.2299], ["P", 0.875, 0.125, 0.2299], ["P", 0.625, 0.875, 0.2299], ["P", 0.875, 0.625, 0.2299], ["In", 0.0, 0.25, 0.1839], ["In", 0.25, 0.0, 0.1839], ["In", 0.0, 0.75, 0.1839], ["In", 0.25, 0.5, 0.1839], ["In", 0.5, 0.25, 0.1839], ["In", 0.75, 0.0, 0.1839], ["In", 0.5, 0.75, 0.1839], ["In", 0.75, 0.5, 0.1839], ["P", 0.125, 0.125, 0.1379], ["P", 0.375, 0.375, 0.1379], ["P", 0.125, 0.625, 0.1379], ["P", 0.375, 0.875, 0.1379], ["P", 0.625, 0.125, 0.1379], ["P", 0.875, 0.375, 0.1379], ["P", 0.625, 0.625, 0.1379], ["P", 0.875, 0.875, 0.1379], ["In", 0.0008, 0.0002, 0.0959], ["In", 0.2497, 0.2545, 0.0905], ["In", 0.9961, 0.5012, 0.089], ["In", 0.2586, 0.7413, 0.0935], ["In", 0.5047, 0.9945, 0.0906], ["In", 0.7448, 0.2551, 0.0935], ["In", 0.5006, 0.4956, 0.0892], ["In", 0.756, 0.7391, 0.0891], ["P", 0.1239, 0.3779, 0.0421], ["P", 0.3819, 0.1283, 0.044], ["P", 0.1299, 0.877, 0.0539], ["P", 0.356, 0.6036, 0.0438], ["P", 0.636, 0.3744, 0.0403], ["P", 0.8672, 0.1173, 0.0537], ["P", 0.6281, 0.8616, 0.0414], ["P", 0.8675, 0.6116, 0.0353], ["In", 0.9792, 0.2477, 0.0091], ["In", 0.2542, 0.993, 0.007], ["In", 0.0102, 0.7549, 0.0077], ["In", 0.1836, 0.5337, 0.9883], ["In", 0.5494, 0.2073, 0.0029], ["In", 0.778, 0.9795, 0.0035], ["In", 0.4762, 0.7429, 0.005], ["In", 0.751, 0.4687, 0.9775], ["O", 0.1475, 0.826, 0.8122], ["O", 0.5846, 0.3989, 0.8277], ["O", 0.3332, 0.0306, 0.4973], ["Hf", 0.6648, 0.9696, 0.5805], ["O", 0.0765, 0.1321, 0.7284], ["O", 0.7877, 0.0322, 0.7493], ["O", 0.4728, 0.3649, 0.5101], ["Hf", 0.3463, 0.3499, 0.5497], ["O", 0.4364, 0.7937, 0.8196], ["Hf", 0.0134, 0.9897, 0.9364], ["O", 0.9635, 0.5747, 0.6371], ["O", 0.1842, 0.388, 0.7603], ["O", 0.8778, 0.6727, 0.9031], ["Hf", 0.0996, 0.5054, 0.6655], ["Hf", 0.8256, 0.8584, 0.7658], ["Hf", 0.4494, 0.523, 0.9238], ["O", 0.5664, 0.1752, 0.7984], ["O", 0.0282, 0.8285, 0.8908], ["Hf", 0.3206, 0.6656, 0.8275], ["O", 0.5783, 0.819, 0.6098], ["O", 0.0127, 0.1317, 0.9629], ["Al", 0.4339, 0.4303, 0.8344], ["O", 0.432, 0.4896, 0.7089], ["Hf", 0.3211, 0.1457, 0.6174], ["Hf", 0.2832, 0.5288, 0.7428], ["Hf", 0.0116, 0.6045, 0.575], ["O", 0.8851, 0.3479, 0.9691], ["Hf", 0.7722, 0.0944, 0.6845], ["Hf", 0.4876, 0.9358, 0.859], ["O", 0.2155, 0.4413, 0.8499], ["N", 0.2909, 0.7649, 0.6249], ["O", 0.5958, 0.5086, 0.95], ["N", 0.8537, 0.8544, 0.8339], ["O", 0.3025, 0.4596, 0.9464], ["Hf", 0.1824, 0.2607, 0.7141], ["O", 0.1555, 0.6201, 0.7052], ["O", 0.382, 0.4654, 0.6153], ["Hf", 0.4241, 0.053, 0.6992], ["Hf", 0.4235, 0.8999, 0.6201], ["Hf", 0.1453, 0.8454, 0.5816], ["O", 0.9451, 0.713, 0.7662], ["O", 0.7249, 0.9535, 0.6427], ["Al", 0.3754, 0.9246, 0.5307], ["Hf", 0.5978, 0.2649, 0.5403], ["O", 0.8184, 0.4513, 0.9048], ["O", 0.5841, 0.6779, 0.7223], ["Hf", 0.0726, 0.6472, 0.9059], ["O", 0.0677, 0.9123, 0.6313], ["Hf", 0.5448, 0.7399, 0.543], ["Hf", 0.0816, 0.4095, 0.8147], ["O", 0.2342, 0.2064, 0.5663], ["O", 0.7659, 0.8215, 0.7101], ["N", 0.8893, 0.0918, 0.8299], ["Hf", 0.6185, 0.0461, 0.7633], ["O", 0.6034, 0.9678, 0.9014], ["Hf", 0.1887, 0.0837, 0.5247], ["O", 0.1743, 0.1728, 0.6571], ["O", 0.7386, 0.2229, 0.6504], ["N", 0.4692, 0.8585, 0.6889], ["Hf", 0.6058, 0.5161, 0.7013], ["O", 0.1686, 0.5916, 0.4667], ["O", 0.3941, 0.2405, 0.6659], ["Hf", 0.8908, 0.878, 0.6293], ["Hf", 0.2841, 0.8078, 0.6872], ["N", 0.6453, 0.8693, 0.7805], ["O", 0.5518, 0.3932, 0.6556], ["O", 0.7968, 0.7333, 0.638], ["Hf", 0.3766, 0.1519, 0.7973], ["O", 0.4491, 0.992, 0.761], ["Hf", 0.1222, 0.7469, 0.7605], ["Al", 0.5376, 0.5055, 0.6112], ["Al", 0.1809, 0.4908, 0.5061], ["O", 0.2874, 0.9704, 0.5764], ["N", 0.3187, 0.7266, 0.7469], ["O", 0.1144, 0.1358, 0.4745], ["O", 0.7782, 0.5662, 0.8205], ["O", 0.4304, 0.5732, 0.8637], ["O", 0.0358, 0.5057, 0.5231], ["O", 0.0359, 0.2442, 0.8008], ["O", 0.7836, 0.4889, 0.6755], ["N", 0.2619, 0.2082, 0.909], ["O", 0.8263, 0.5538, 0.5759], ["Hf", 0.8636, 0.3902, 0.7184], ["O", 0.775, 0.3115, 0.8107], ["Al", 0.9348, 0.8871, 0.5399], ["O", 0.2475, 0.0708, 0.8217], ["O", 0.6807, 0.1023, 0.9725], ["O", 0.6806, 0.1649, 0.8764], ["O", 0.1723, 0.5998, 0.7906], ["O", 0.6225, 0.4333, 0.576], ["O", 0.984, 0.5564, 0.8427], ["Al", 0.4111, 0.2273, 0.8989], ["N", 0.2839, 0.9802, 0.6672], ["O", 0.0189, 0.374, 0.6918], ["O", 0.4347, 0.1018, 0.8626], ["Al", 0.3933, 0.3944, 0.6657], ["N", 0.0675, 0.0545, 0.8765], ["O", 0.2456, 0.4103, 0.6832], ["O", 0.621, 0.6038, 0.6455], ["N", 0.1381, 0.7084, 0.9611], ["N", 0.0712, 0.4879, 0.9321], ["O", 0.7034, 0.4518, 0.7471], ["O", 0.844, 0.9603, 0.5762], ["O", 0.415, 0.6865, 0.9427], ["Hf", 0.4833, 0.7994, 0.7534], ["O", 0.1574, 0.5279, 0.6079], ["Al", 0.8784, 0.8132, 0.8883], ["O", 0.3721, 0.3042, 0.8135], ["O", 0.9798, 0.9531, 0.7706], ["Hf", 0.936, 0.1258, 0.7685], ["Al", 0.7088, 0.4406, 0.8016], ["Hf", 0.6443, 0.7788, 0.6692], ["Al", 0.9127, 0.5913, 0.7943], ["Hf", 0.5711, 0.2099, 0.6376], ["O", 0.6826, 0.8446, 0.5343], ["O", 0.8898, 0.8705, 0.4887], ["Hf", 0.2401, 0.0546, 0.8842], ["N", 0.6299, 0.937, 0.8186], ["O", 0.8417, 0.9489, 0.9098], ["N", 0.9724, 0.7751, 0.5786], ["N", 0.0793, 0.9543, 0.5343], ["O", 0.4355, 0.3701, 0.8878], ["Hf", 0.2813, 0.7952, 0.9352], ["O", 0.9254, 0.8946, 0.9805], ["O", 0.1661, 0.6895, 0.5569], ["Hf", 0.0215, 0.9291, 0.8332], ["O", 0.4992, 0.94, 0.5582], ["N", 0.452, 0.2478, 0.585], ["N", 0.3847, 0.7752, 0.5175], ["O", 0.2999, 0.5157, 0.5375], ["Al", 0.6518, 0.2566, 0.8333], ["O", 0.3394, 0.9021, 0.8893], ["O", 0.5047, 0.1891, 0.9385], ["O", 0.3159, 0.1687, 0.7367], ["O", 0.227, 0.3472, 0.5004], ["O", 0.385, 0.5292, 0.7927], ["Al", 0.7193, 0.4982, 0.541], ["O", 0.9442, 0.467, 0.767], ["O", 0.8513, 0.2245, 0.7247], ["Al", 0.8454, 0.5575, 0.8709], ["O", 0.9267, 0.012, 0.6734], ["Al", 0.8102, 0.583, 0.6318], ["O", 0.1844, 0.9589, 0.9439], ["Al", 0.62, 0.1062, 0.923], ["Hf", 0.1934, 0.3691, 0.9042], ["Hf", 0.3037, 0.6178, 0.5882], ["O", 0.4798, 0.6251, 0.582], ["Al", 0.9484, 0.39, 0.9212], ["O", 0.1335, 0.8628, 0.7128], ["Al", 0.0005, 0.1853, 0.8533], ["N", 0.0296, 0.3205, 0.8781], ["N", 0.5966, 0.1068, 0.7023], ["Hf", 0.7625, 0.0039, 0.8573], ["N", 0.4757, 0.0564, 0.6331], ["O", 0.36, 0.8659, 0.9845], ["Hf", 0.1072, 0.0164, 0.6806], ["N", 0.6403, 0.6147, 0.5091], ["N", 0.6142, 0.1531, 0.4931], ["O", 0.6514, 0.1407, 0.5826], ["O", 0.7319, 0.3643, 0.5136], ["O", 0.2267, 0.6851, 0.8818]]}, "definitions": "The barrier for holes is the channel's valence edge less the insulator's, and that for electrons is the insulator's conduction edge less the channel's. By our own rule, the glass's valence edge passes over one filled level for every 20 anions, which in oxides usually puts it 0.2 to 0.7 eV under the highest, and with nitrogen can put it further. Its conduction edge passes over up to as many empty levels that are spread over fewer than ten atoms.", "run_times": ["r²SCAN and HSE06 on the channel's crystal in our DFT code (8 atoms): 28 s on 16 vCPUs (AMD EPYC).", "melt, quench and vibrations of the glass with PET-MAD, 6 runs (107 atoms): 1,385 to 3,462 s each on 4 vCPUs (AMD EPYC, Intel Xeon).", "r²SCAN relaxation of the glass in our DFT code, 6 runs (107 atoms): 176 to 462 s each on 16 vCPUs (AMD EPYC, Intel Xeon).", "levels of the glass in our DFT code, once with HSE06 and twice with dielectric-dependent PBE0, 6 runs (107 atoms): 370 to 725 s each on 16 vCPUs (AMD EPYC, Intel Xeon).", "melt and quench of the insulator on the channel with PET-MAD, 10 runs (249 atoms): 1,075 to 2,695 s each on 16 vCPUs (AMD EPYC, Intel Xeon).", "r²SCAN relaxation of the stack in our DFT code, 10 runs (249 atoms): 349 to 928 s each on 16 vCPUs (AMD EPYC, Intel Xeon)."]}